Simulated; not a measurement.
{"formula": "Rb4Pa3NpO12", "space_group": "Im-3m", "property": "magnetic ordering temperature, exchange couplings and magnons", "method": {"name": "r²SCAN fit to collinear orders' energies, with a classical Monte Carlo", "program": "The DFT code and UppASD 6.0.2", "known_error": "Our tests had too few crystals with such spins to give its error."}, "notes": ["These values belong to the calculated collinear order, which may well not be the real one, and another order would have others.", "The couplings are from the energies of collinear orders, with the relaxed crystal held. 4 runs were made, in cells of up to 40 atoms. The k-meshes have 18 to 27 points. The order's distortion, which is averaged out of the structure, is left out of these runs too. It lowers the calculated order, so the model can understate that order's stability and its ordering temperature.", "The Curie–Weiss temperature is much rougher than an ordering temperature, and can have the wrong sign where couplings compete.", "With the same couplings, quantum spins S would have mean-field and Curie–Weiss temperatures (S + 1)/S times as large as these classical ones.", "The remaining notes are on the crystal's structure and ground state.", "Few compounds of Pa have been made, so a missing competing phase is likelier than usual.", "A partly filled 5f shell has several states in r²SCAN, and a calculation can end in one that is up to 0.1 eV per atom above the lowest, with another gap and another ranking of the magnetic orders.", "The ground state's moments on neptunium are the spins alone, without the orbital moments that spin–orbit coupling brings. The real moments on neptunium, and their order, may be quite different, or they may vanish.", "r²SCAN puts the filled 5f levels of neptunium too high and the empty ones too low, so the real gap may be much wider than r²SCAN's, as it was by 1.5 to 2 eV in our tests of three dioxides.", "With spin–orbit coupling a gap in r²SCAN is usually too narrow, so it needn't be nearer the real one than the gap without.", "r²SCAN can choose the wrong magnetic order, or give one to a crystal that really has none."], "caution": "Some of these results are doubtful; see the notes after them.", "structure": {"cell": {"a": 8.735}, "sites": [["Rb", "8c", 0.25, 0.25, 0.25], ["Pa", "6b", 0, 0.5, 0.5], ["Np", "2a", 0, 0, 0], ["O", "12d", 0.25, 0, 0.5], ["O", "12e", 0.2481, 0, 0]], "relaxed_in": "r²SCAN", "starting_structure": "a calculated one from the Alexandria database"}, "values": {"neel_temperature_K": null}, "ground_state": {"method": "r²SCAN", "program": "dft", "energy_above_hull_meV_per_atom": 13, "magnetic_order": "antiferromagnetic"}, "notes_on_the_results": {"notes": ["Because of the f moments of Np, none of the figures below is given as a value.", "They are fitted to E = −Σ J e·e over pairs of unit vectors, so a positive J favours parallel spins. There are 2 couplings, out to 8.7 Å, which take in those of longer bonds. They have as many terms as there are energies, so nothing tests the fit. The spins are Np 2.0 μB, by the orders' net moments. Spin–orbit coupling is left out, and the functional describes the f moments of Np badly, so what follows may be far from the truth.", "The chief couplings in meV, each with the first atom's number of such neighbours and how their spins lie: Np–Np +0.04 (8 at 7.56 Å, half opposed), −0.29 (6 at 8.74 Å, 67% opposed).", "All of one atom's couplings add up to: Np +0.58 meV. In such a sum each counts as positive where it favours this order. In the model, parallel spins lie 0.99 meV per spin above this order, with the structure held.", "Cooled in UppASD, the model ends in a spiral or canted state, 0.58 meV per spin below this order. That gain is 66.7% of the cooled state's energy. In that state the Np–Np pairs at 7.56 Å that are opposed in this order have a mean cosine of 0.00, and the Np–Np pairs at 8.74 Å that are parallel in this order have a mean cosine of −1.00.", "In a classical Monte Carlo (UppASD) the cooled state orders at 4.8 K, against 6.7 K in mean field. That state isn't the collinear order that was calculated. The order's stiffness depends on distant couplings, which stand in for all longer ones, so the Monte Carlo's figure is rough. The Curie–Weiss temperature is −5.5 K for these classical spins.", "The remaining notes are on the crystal's structure and ground state.", "In its magnetic order, a distortion strains the crystal by up to 0.2% and shifts atoms by up to 0.08 Å, which is averaged out in the structure that is given.", "The ground state's band edges weren't searched for again with spin–orbit coupling, so its gap with that may be too wide."]}, "run_times": {"this_property": ["r²SCAN single point, 2 runs (40 atoms, 18 k-points, spin-polarised): 89 s to 2.4 min each on 16 vCPUs (Intel Xeon).", "r²SCAN single point, 2 runs (40 atoms, 3×3×3 k-mesh, spin-polarised): 2.7 to 3.3 min each on 4 vCPUs (Intel Xeon).", "UppASD, classical Heisenberg Monte Carlo temperature scan with the model's ground state (2 spins and 14 couplings per cell, supercells of some thousands of spins): 18 s on 16 vCPUs (Intel Xeon).", "Together these used 90 vCPU-minutes."]}}